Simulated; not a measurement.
{"formula": "TlMnVCl6", "space_group": "C2", "property": "magnetic ordering temperature, exchange couplings and magnons", "method": {"name": "r²SCAN+U+rVV10 (U = 1.7 eV on Mn and 1 eV on V) fit to collinear orders' energies, with a classical Monte Carlo", "program": "The DFT code and UppASD 6.0.2", "known_error": "On oxides and fluorides with a U it was mostly too low, and came within a quarter of the measured ordering temperature for 7 of 9 in our first test but only 1 of 11 in a second, where it gave 0.1 to 2 times the measured one, and it was far too high for a ferromagnetic iodide."}, "notes": ["These values belong to the calculated collinear order, which may well not be the real one, and another order would have others.", "The couplings are from the energies of collinear orders, with the relaxed crystal held. 18 runs were made, in cells of up to 18 atoms. The k-meshes have 18 to 36 points.", "The Curie–Weiss temperature is much rougher than an ordering temperature, and can have the wrong sign where couplings compete.", "A coupling's neighbours are the number of such pairs that an atom of its first site has, on average.", "With a U the couplings and magnons may still be too strong. Classical spins order too low, which can hide that in the temperature.", "The values leave out spin–orbit coupling.", "The remaining notes are on the crystal's structure and ground state.", "In our tests on five chlorides and bromides, the gap in r²SCAN with a U was up to 1.5 eV too narrow.", "r²SCAN+U+rVV10 can choose the wrong magnetic order, or give one to a crystal that really has none.", "With a U, an order of the d orbitals can distort a crystal far more than it really does."], "caution": "Some of these results are doubtful; see the notes after them.", "structure": {"cell": {"a": 6.426, "b": 11.11, "c": 6.842, "beta": 90.6}, "sites": [["Tl", "2a", 0, 0, 0], ["Mn", "2b", 0, 0.332, 0.5], ["V", "2b", 0, 0.667, 0.5], ["Cl", "4c", 0.1221, 0.5066, 0.7072], ["Cl", "4c", 0.1755, 0.8079, 0.7052], ["Cl", "4c", 0.1972, 0.1804, 0.7036]], "relaxed_in": "r²SCAN+U+rVV10 (U = 1.7 eV on Mn and 1 eV on V)", "starting_structure": "a calculated one from the Alexandria database"}, "values": {"curie_temperature_K": 8.0, "mean_field_temperature_K": 23, "curie_weiss_temperature_K": 15, "model_keeps_the_order": true, "magnon_bandwidth_meV": 8.4, "mean_spins_with_what_they_induce_μB": {"Mn": 5.0, "V": 2.0}, "chief_couplings": [{"pair": "Mn–V", "distance_Å": 3.7, "neighbours": 2, "J_meV": 1.8}, {"pair": "Mn–V", "distance_Å": 3.72, "neighbours": 1, "J_meV": 2.42}, {"pair": "Mn–Mn", "distance_Å": 6.42, "neighbours": 4, "J_meV": -0.06}]}, "ground_state": {"method": "r²SCAN+U+rVV10", "program": "dft", "energy_above_hull_meV_per_atom": 28, "magnetic_order": "ferromagnetic", "kind_of_order_is_decided_in_this_method": false}, "notes_on_the_results": {"notes": ["They are fitted to E = −Σ J e·e over pairs of unit vectors, so a positive J favours parallel spins. There are 7 couplings, out to 6.8 Å, which take in those of longer bonds. Of the couplings, 4 are too small to tell from none, and taken as none. The fit has no separate term for one bond within that reach, at 6.84 Å, so its coupling is either missing or taken in by others. The fit misses the energies by 0.07 meV per spin, where those energies span 6.1 meV per spin. So large a misfit could hide weak couplings that matter, so the results are rough.", "All of one atom's couplings add up to: Mn +5.80, V +6.03 meV.", "In the model this order is stable against every small turn, so no spiral, canting or other order lies lower.", "In one direction its order has next to no stiffness, since its layers or chains are hardly coupled or since couplings cancel, and a lone layer or chain of such spins never quite orders. So the Monte Carlo's figure is only an estimate: the temperature at which the order spreads across the finite sample that was simulated, or across one of its layers. Whether and where the real crystal orders would depend on its anisotropy and on quantum fluctuations, which are left out.", "The magnons are from linear spin-wave theory without anisotropy, and some spins twist almost freely, at least in one direction, so no stiffness is given for the long waves.", "With the same couplings, quantum spins that all had one S would have mean-field and Curie–Weiss temperatures (S + 1)/S times as large as these classical ones. But the model's moments differ in size, and if the real spins do too, no such factor holds.", "The remaining notes are on the crystal's structure and ground state.", "The crystal's relaxation began in space group P312 with 9 atoms in the primitive cell, and didn't keep that symmetry.", "The magnetic order is undecided, since the lowest states are too close to rank with confidence.", "The gap depends on the order: in r²SCAN+U+rVV10 and on the same k-points, another state, with opposed spins and no net moment, has a gap that is 0.20 eV wider."]}, "run_times": {"this_property": ["r²SCAN+U+rVV10 single point, 12 runs (18 atoms, spin-polarised): from 13 s to 30 s (both of those: 18 k-points) on 16 vCPUs, summing to 3.7 min.", "r²SCAN+U+rVV10 single point, 6 runs (spin-polarised): from 28 s (9 atoms, 36 k-points) to 59 s (18 atoms, 18 k-points) on 4 vCPUs (Intel Xeon), summing to 3.9 min.", "UppASD, classical Heisenberg Monte Carlo temperature scan with the model's ground state and spin waves (2 spins and 5 couplings per cell, supercells of some thousands of spins): 26 s on 16 vCPUs (AMD EPYC).", "Together these used 82 vCPU-minutes."]}}